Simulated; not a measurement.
{"formula": "PtGe", "space_group": "C2/m", "property": "Bader charges", "method": {"name": "r²SCAN, with Bader's analysis of the density", "program": "our DFT code", "known_error": "In our tests on over 100 crystals, our DFT code's and VASP's mean charges of an element differed by 0.01 e in the median, and by about 0.3 e at most, in perchlorates, where our DFT code's match a calculation with all the electrons."}, "notes": ["Sites are numbered by element in the order of the structure's list, and are given only where an element's atoms differ by 0.05 e or more.", "A Bader charge is not an oxidation state: in a salt it's usually smaller, and in an alloy it also counts how the atoms share the space.", "Our own script averages the atoms' charges, and gives any maximum of the density on a bond between two like atoms of a non-metal or metalloid to those atoms.", "Electrons between the atoms, as in an electride, count as an atom's unless the density has a maximum there.", "The values leave out spin–orbit coupling."], "structure": {"cell": {"a": 13.502, "b": 3.736, "c": 5.675, "beta": 108.46}, "sites": [["Pt", "2a", 0, 0, 0], ["Pt", "2c", 0, 0, 0.5], ["Pt", "4i", 0.2486, 0, 0.3077], ["Ge", "4i", 0.1695, 0, 0.8505], ["Ge", "4i", 0.4093, 0, 0.6865]], "relaxed_in": "r²SCAN", "starting_structure": "a calculated one from the Alexandria database"}, "values": {"mean_charges_e": {"Pt": -0.66, "Ge": 0.66}, "charges_of_unlike_sites_e": {"Pt1": -0.54, "Pt2": -0.62, "Pt3": -0.73, "Ge1": 0.72, "Ge2": 0.59}, "mean_basin_volumes_Å3": {"Pt": 19.9, "Ge": 14.1}}, "ground_state": {"method": "r²SCAN", "program": "our DFT code", "energy_above_hull_meV_per_atom": 100, "magnetic_order": "none"}, "notes_on_the_results": {"notes": ["The remaining notes are on the crystal's structure and ground state.", "The crystal lies 100 meV per atom above another structure of this formula, a measured one (COD 2107071) in space group Pnma."]}, "run_times": {"this_property": ["Our DFT code, r²SCAN single point with Bader charges (8 atoms, 768 k-points): 15 s on 16 vCPUs (AMD EPYC)."]}}